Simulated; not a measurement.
{"formula": "CdInPSe", "space_group": "R3m", "property": "point defect", "of": {"defect": "Mg on In's site"}, "method": {"name": "HSE06 supercell at one k-point, with the atoms held where r²SCAN+rVV10 left them after a search in PBEsol, and corrected for its size", "program": "VASP 6.6.1, with our DFT code for the band gap and the permittivities, and pydefect 0.10.1 for the correction"}, "notes": ["Charges from +1 to −1 were calculated, in a supercell of 48 atoms whose images lie 11.2 Å apart. There, at one mean-value k-point, away from Γ, VASP relaxed ten defect structures with PBEsol, and then, with r²SCAN+rVV10, the best at each charge that the defect held. A relaxation stops, often at its first step in the second functional, once it is predicted to gain under 4 meV more in the first or 8 meV in the second, and that gain is counted. One that runs out of steps may have up to 50 meV left. The size correction (after Kumagai and Oba) uses a static permittivity of 11.3 to 11.4 by axis.", "Only the nearest neighbours are listed, so longer bonds may be left out.", "A shallow level's depth isn't the hybrid's own, since the model takes its mass and permittivity from the study in r²SCAN."], "caution": "Some of these results are doubtful; see the notes after them.", "structure": {"cell": {"a": 4.211, "c": 20.953}, "sites": [["Cd", "3a", 0, 0, 0], ["In", "3a", 0, 0, 0.4903], ["P", "3a", 0, 0, 0.1207], ["Se", "3a", 0, 0, 0.6165]], "relaxed_in": "r²SCAN+rVV10", "starting_structure": "a calculated one, made by putting other elements into a structure from the Materials Project or the Crystallography Open Database and relaxing it with the learned potential PET-OMat"}, "values": {"host_band_gap_eV": 1.36, "stable_charges": [0, -1], "transition_levels": [{"charges": "0/-1", "above_valence_band_eV": 0.05, "below_conduction_band_eV": 1.31, "kind": "shallow acceptor"}]}, "ground_state": {"method": "r²SCAN+rVV10", "program": "our DFT code", "energy_above_hull_meV_per_atom": 18, "magnetic_order": "none"}, "notes_on_the_results": {"notes": ["VASP then ran HSE06 on two of the defect's structures and on the perfect cell, with the atoms held. Those are the states that were stable in r²SCAN or might become so, and the hybrid hasn't tested any other charge. The valence-band top is the perfect cell's highest level, moved by r²SCAN's step from its k-point to the true top, and the gap of 1.4 eV is HSE06's by our DFT code.", "As the Fermi level rises through the gap, the defect's charge goes from 0 to −1. (0/−1) is shallow: no deeper state of its hole was found, and a hydrogen-like model with a calculated band mass of 0.44 free-electron masses binds it by roughly 0.046 eV. No positive state was found to be stable in the gap.", "Counting from the valence-band top, the study from r²SCAN+rVV10's energies, in the same gap, has (0/−1) shallow, about 0.046 eV from the valence-band top by a hydrogen-like model.", "At a charge of −1, it has 3 P at 2.50 Å and 1 Se at 2.55 Å, where In had 3 P at 2.55 Å and 1 Se at 2.64 Å.", "In HSE06 some of the charge is in a band at a charge of 0, so that state is left out.", "These further numbers aren't settled. A state at a charge of 0 isn't counted, since some of the charge is in a band. If it is counted, then by HSE06's own states, at 0 and −1, (0/−1) lies 0.17 eV above the valence-band top. The energy of so spread a hole depends on the cell. At its one k-point, the perfect crystal's highest filled level lies 0.13 eV below the valence-band top, and the hole gains up to 0.10 eV by exchange with itself.", "The remaining notes are on the crystal's structure and ground state.", "At its size, the gap in r²SCAN+rVV10 is typically 20 to 40% too narrow, by our tests, and can be under half the real one."], "on_the_method": {"known_error": "Only two deep acceptors' levels were checked, which were 0.06 and 0.13 eV deeper than measured."}}, "run_times": {"this_property": ["Our DFT code, r²SCAN single point, 2 runs (4 atoms): 6 s (108 k-points) and 8 s (392 k-points) on 4 vCPUs (AMD EPYC).", "Our DFT code, r²SCAN single point with band energies, 5 runs (4 atoms): from 7 s (242 k-points, bands at 12 k-points) to 17 s (242 k-points, bands at 150 k-points) on 4 vCPUs (AMD EPYC), summing to 50 s.", "Our DFT code, HSE06 single point with band energies (4 atoms, 196 k-points, bands at 1 k-point): 36 s on 16 vCPUs (AMD EPYC).", "Our DFT code, r²SCAN DFPT Γ-point phonons, permittivity and Born charges with their ground state (4 atoms, 242 k-points, 1,323-point k-mesh for the density and further k-points of its own for the field's response): 41 s on 16 vCPUs (AMD EPYC).", "pydefect, finite-size charge corrections, 10 runs: 2 to 4 s each on 4 vCPUs, summing to 26 s.", "Its runs, timed or not, include those on the perfect crystal, and the semilocal search for the defect's structures."]}}